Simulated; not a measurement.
{"formula": "NH4NiPO4·H2O", "space_group": "Pmn2_1", "property": "relaxed structure and formation energy", "method": {"name": "r²SCAN+U+rVV10 (U = 2.4 eV on Ni)", "program": "dft", "known_error": "On oxides and halides with a U in our tests, it missed measured formation enthalpies by 0.03 eV per atom and volumes by 2% on average. Its competing phases and elements may have used any of our builds. Put on one zero, their energies agreed within 0.13 meV per atom in nine of ten, but about one magnetic run in fifty ended in another state."}, "notes": ["A learned potential took the relaxation's first steps, and DFT finished it. No distortion of lower symmetry was looked for, except any that an order of spins or orbitals brings, so the crystal may be unstable against one.", "The hull is built from a list of measured and predicted phases of these elements, in the same method. Most of those were relaxed by a learned potential and then loosely by DFT, which in a few left the potential's cell as it was.", "The energies of the metals with a U, and of O₂, F₂ and Cl₂, each have a shift that is fitted to measured formation enthalpies.", "The formation energy leaves out zero-point energy, which matters with so much hydrogen, and in our tests those of compounds rich in N–H bonds lay 0.06 to 0.19 eV per atom below their measured enthalpies.", "A label such as H1 counts that element's sites, in the structure's order.", "The formation energy is relative to N₂ molecules, H₂ molecules, Ni's fitted energy, black P (measured enthalpies usually start from red P or else from white P, which lies higher) and O₂'s fitted energy.", "Our list of phases has no other structure of this formula, so none was compared.", "Its gap is called direct or indirect in the zone of the magnetic cell, which is twice as large as the crystal's primitive cell and folds its bands.", "In our tests on oxides of divalent Mn or Ni, the gap in r²SCAN with a U was mostly too narrow, by up to 1.8 eV.", "r²SCAN+U+rVV10 can choose the wrong magnetic order, or give one to a crystal that really has none."], "caution": "Some of these results are doubtful; see the notes after them.", "values": {"formation_energy_eV_per_atom": -1.335, "energy_above_hull_meV_per_atom": 0, "band_gap_eV": 4.39, "gap_is_direct": false, "least_direct_gap_eV": 4.4, "density_g_per_cm3": 2.77, "volume_Å3_per_atom": 8.12, "magnetic_order": "antiferromagnetic", "kind_of_order_is_decided_in_this_method": true, "net_moment_μB_per_formula_unit": 0.0, "dimensions_of_bonding": 2, "is_polar": true, "nearest_neighbours_Å": {"H–O": 0.98, "N–H": 1.03, "P–O": 1.52, "Ni–O": 2.02}, "neighbours": {"N": "4 H (2 at 1.03, 1 at 1.04 and 1 at 1.05 Å)", "H1 and H2": "1 N at 1.04 to 1.05 Å, facing 1 O at 1.70 to 1.73 Å (N–H···O 171 to 177°)", "H3": "1 O at 0.98 Å, facing 1 O at 1.98 Å (O–H···O 149°)", "H4": "1 N at 1.03 Å, facing 1 O at 1.95 Å (N–H···O 156°)", "Ni": "6 O at 2.02 to 2.14 Å [NiO₆ octahedron, angles 70 to 98°]", "P": "4 O (1 at 1.52, 1 at 1.54 and 2 at 1.56 Å)", "O1": "2 H at 0.98 Å (105° apart) and 1 Ni at 2.11 Å", "O2": "1 P at 1.52 Å and 1 Ni at 2.02 Å (P–O–Ni 134°)", "O3": "1 P at 1.54 Å", "O4": "1 P at 1.56 Å and 2 Ni at 2.03 and 2.14 Å"}, "shortest_distances_of_other_pairs_Å": {"Ni–Ni": 3.65}, "lowest_mixture_of_other_formulas": [{"formula": "(NH4)7(HPO4)2(PO4)", "space_group": "P2_1", "share_of_atoms": 0.531, "formation_energy_eV_per_atom": -1.059, "structure_is_from": "the Materials Project"}, {"formula": "Ni3(PO4)2·4H2O", "space_group": "P2_1/c", "share_of_atoms": 0.255, "formation_energy_eV_per_atom": -1.58, "structure_is_by_analogy": true}, {"formula": "Ni3(HPO4)2(OH)2", "space_group": "P2_1/c", "share_of_atoms": 0.194, "formation_energy_eV_per_atom": -1.717, "structure_is_by_analogy": true}, {"formula": "NiO", "space_group": "Fm-3m", "share_of_atoms": 0.02, "formation_energy_eV_per_atom": -1.23, "structure_is_from": "the Materials Project"}], "energy_above_that_mixture_meV_per_atom": -12}, "measured": ["Measured: density 2.7 g/cm³ (orthorhombic)."], "structure": {"cell": {"a": 5.536, "b": 8.746, "c": 4.696}, "sites": [["N", "2a", 0, 0.0282, 0], ["H", "2a", 0, 0.9563, 0.1771], ["H", "2a", 0, 0.9626, 0.8138], ["H", "4b", 0.1402, 0.3115, 0.5565], ["H", "4b", 0.1532, 0.0946, 0.0053], ["Ni", "2a", 0, 0.4803, 0.1411], ["P", "2a", 0, 0.6911, 0.5668], ["O", "2a", 0, 0.2971, 0.4328], ["O", "2a", 0, 0.6671, 0.8869], ["O", "2a", 0, 0.8637, 0.5033], ["O", "4b", 0.2218, 0.6139, 0.4192]], "relaxed_in": "r²SCAN+U+rVV10 (U = 2.4 eV on Ni)", "before_relaxation": {"source": "a calculated one from the Materials Project", "space_group": "Pmn2_1", "cell": {"a": 5.541, "b": 8.797, "c": 4.697}, "sites": [["N", "2a", 0, 0.0261, 0], ["H", "2a", 0, 0.955, 0.178], ["H", "2a", 0, 0.9604, 0.8144], ["H", "4b", 0.1406, 0.3159, 0.552], ["H", "4b", 0.153, 0.0924, 0.0046], ["Ni", "2a", 0, 0.4806, 0.1349], ["P", "2a", 0, 0.6901, 0.5612], ["O", "2a", 0, 0.3016, 0.4285], ["O", "2a", 0, 0.6647, 0.8803], ["O", "2a", 0, 0.8618, 0.5016], ["O", "4b", 0.2215, 0.6142, 0.413]]}}, "notes_on_the_results": {"notes": ["In a separate calculation of its elastic constants at 0 K, a strain lowered the structure's energy, so it came out mechanically unstable. These values are for it undistorted.", "Through its 6 O, Ni shares an edge with 1 P, and corners with 4 Ni (Ni–O–Ni 122°) and 3 P. Through its 4 O, P shares an edge with 1 Ni, and corners with 3 Ni. That count leaves out N.", "The strongest bonds, judged by their lengths, form layers and separate NH₄ groups, and the shortest contact between those is H–O at 1.70 Å. Between atoms other than H it is N–O at 2.74 Å.", "The relaxed crystal is itself among the listed phases, one from the Materials Project, and the Materials Project or the COD lists a sample in its space group.", "Occupations of the d shells' natural orbitals, out of 1 for each spin, with U = 2.4 eV on Ni: Ni, majority 1.00 × 5 and minority 1.00 × 3, 0.13 × 2."]}, "run_times": {"relaxation_and_ground_state": ["The learned potential PET-OMat, first guess at the structure, which DFT may not use (28 atoms): 12 s on 4 vCPUs (AMD EPYC).", "r²SCAN+U+rVV10 single point, 14 runs (spin-polarised): from 8 s (28 atoms, 48 k-points, light settings) to 21 s (56 atoms, 36 k-points, light settings) on 16 vCPUs (AMD EPYC), summing to 3.1 min.", "r²SCAN+U+rVV10 single point (28 atoms, 48 k-points, light settings): 18 s on 4 vCPUs (AMD EPYC).", "r²SCAN+U+rVV10 relaxation, 4 runs (spin-polarised): from 22 s (28 atoms, 48 k-points, 9 steps) to 69 s (56 atoms, 96 k-points, 5 steps) on 16 vCPUs (AMD EPYC), summing to 2.3 min.", "r²SCAN+U+rVV10 single point with band energies, 3 runs (56 atoms, 96 k-points, spin-polarised): from 56 s (bands at 15 k-points) to 1.8 min (bands at 73 k-points) on 16 vCPUs (AMD EPYC), summing to 4.2 min.", "Together these used 2.6 vCPU-hours."]}}